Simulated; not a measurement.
{"material": "amorphous Ge₂₇As₁₈Se₅₅", "family": "infrared chalcogenide glasses", "design": {"base": "Se", "second": "Ge", "second_percent": 27, "third": "As", "third_percent": 18, "fourth": null, "fourth_percent": 0}, "nominal_atomic_percent": {"As": 18.0, "Ge": 27.0, "Se": 55.0}, "method": "One cell of this glass, which learned potentials quenched from the melt and DFT then relaxed. One cell's values scatter about the glass's. The melts were cooled under a load, which was chosen to bring six trial glasses near their measured densities. So fast a quench leaves more disorder than a real glass has, and the composition may really crystallise or unmix. VASP then calculated the cells in r²SCAN+rVV10 at one k-point, without spin. A cell counts as relaxed if no force is over 0.15 eV/Å. A learned potential proposes how the ions follow a strain or a field, and directions in which it slides are pinned. That can leave one cell's modulus a fifth too high. The moduli are Voigt's averages, an upper bound. Neighbours are counted within 0.4 Å of the sum of their covalent radii but not across four-membered rings, and their means are over the atoms. The mean bond length averages each kind of bond's median. The formation energy is from the elements' crystals and molecules, whose runs had their own cutoff and k-meshes, with no correction. The electrons' responses are plain r²SCAN's. The spectrum is of independent electrons on a finer mesh, with the empty bands raised by HSE06's shift. Tauc's line is fitted where α is 100,000 to 400,000 per cm. The index is at 1550 nm, from that spectrum alone. The index leaves out the defects' absorption, below the Tauc gap or under 0.25 eV in r²SCAN. A nearly gapless cell's index can be a fifth from the others'.", "check_against_measurements": {"summary": "Against measurements on chalcogenide films and glasses, this method's mean error, and its root-mean-square error in a change, were: density 3% low and 4% (32 cases, and 1 with no value); Young's modulus 14% low and 20% (32 cases); index 7% high and 11% (18 cases); dielectric constant κ 4% high and 24% (8 cases, and 2 with no value); Tauc gap 22% low and 29% (27 cases). Over amorphous materials of all sorts, they were 1% high and 2% for 50 bond lengths, and 1% high and 13% for 53 coordination numbers. Between like materials the Tauc gap did no better than predicting no change. There were too few cases to judge dielectric constant κ. No formation energy or thermal conductivity was compared.", "properties": {"density": {"bar": "met", "least_change_taken_as_resolved": "10%"}, "Young's modulus": {"bar": "missed, with an error in a change of 20%, against a bar of 13% and 44% for predicting no change", "least_change_taken_as_resolved": "22%"}, "refractive index": {"bar": "missed, with an error in a change of 11%, against a bar of 3.5% and 22% for predicting no change", "least_change_taken_as_resolved": "13%"}, "mean bond length": {"bar": "missed, with an error in a change of 2.7% among films, against a bar of 2% and 22% for predicting no change", "least_change_taken_as_resolved": "4%"}, "mean coordination number": {"bar": "missed, with an error in a change of 13% (15% among films), against a bar of 10% and 69% for predicting no change", "least_change_taken_as_resolved": "17%"}}, "failed": {"Tauc gap, between like materials": "an error in a change of 29%, against a bar of 9% and 24% for predicting no change"}}, "atoms_in_the_cell": {"As": 18, "Ge": 27, "Se": 55}, "density_g_per_cm3": 4.185, "youngs_modulus_gpa": 12.809, "mean_coordination": 2.72, "mean_bond_length_angstrom": 2.404, "formation_energy_ev_per_atom": -0.133, "static_dielectric_constant": 8.689, "refractive_index": 2.609, "tauc_gap_ev": 1.594, "bulk_modulus_gpa": 12.193, "shear_modulus_gpa": 4.834, "electronic_dielectric_constant": 6.567, "hse06_gap_between_levels_at_gamma_ev": 0.965, "failures": [], "structure_from_the_learned_potential": {"cubic_cell_side_angstrom": 14.419, "positions_angstrom": {"As": [[9.2, 5.541, 11.776], [8.716, 1.606, 9.505], [5.32, 3.963, 7.823], [4.202, 9.86, 3.096], [12.058, 9.383, 14.251], [7.138, 6.396, 4.728], [10.363, 12.272, 0.53], [13.541, 10.614, 8.909], [8.548, 5.003, 1.626], [2.175, 11.592, 6.848], [7.956, 5.034, 9.711], [13.647, 4.514, 2.367], [9.39, 13.967, 2.107], [7.166, 7.139, 8.704], [8.864, 7.963, 12.112], [14.061, 10.771, 0.505], [3.095, 7.652, 9.455], [11.802, 3.916, 9.804]], "Ge": [[0.083, 7.801, 1.74], [1.617, 1.484, 12.557], [5.669, 11.316, 5.742], [13.198, 12.483, 7.276], [9.375, 0.93, 0.064], [8.558, 7.205, 6.621], [14.245, 2.696, 3.954], [6.1, 11.348, 2.404], [1.499, 12.464, 12.737], [6.208, 2.634, 0.972], [10.98, 10.065, 6.617], [2.827, 3.95, 2.049], [9.929, 4.471, 8.352], [4.953, 1.486, 7.816], [6.114, 9.079, 0.018], [2.15, 2.872, 6.101], [14.227, 8.925, 7.208], [6.913, 13.526, 8.255], [11.218, 1.194, 2.561], [3.137, 3.573, 13.038], [4.394, 12.566, 13.473], [4.025, 4.247, 9.895], [8.428, 3.327, 3.44], [0.526, 8.007, 12.322], [14.099, 14.349, 10.489], [12.953, 14.409, 13.662], [1.182, 6.097, 9.504]], "Se": [[7.8, 10.191, 1.229], [1.672, 8.17, 14.388], [4.726, 8.023, 1.655], [10.557, 2.185, 10.991], [1.993, 9.193, 6.327], [5.272, 9.078, 5.121], [10.549, 2.66, 4.27], [12.361, 7.257, 0.911], [7.491, 4.14, 5.428], [2.679, 0.968, 7.359], [0.6, 6.207, 3.435], [6.933, 7.188, 13.316], [4.892, 2.792, 11.515], [10.107, 13.673, 12.953], [13.125, 0.213, 8.384], [14.26, 3.337, 6.255], [0.053, 9.946, 2.719], [1.739, 3.792, 9.305], [11.142, 12.378, 6.099], [0.444, 5.756, 11.731], [12.812, 9.011, 12.037], [13.373, 0.571, 3.341], [7.259, 12.265, 4.267], [8.885, 9.429, 5.812], [0.73, 3.669, 0.726], [1.925, 9.237, 10.808], [12.619, 8.813, 5.468], [2.083, 14.179, 10.782], [10.636, 6.066, 6.77], [6.282, 11.248, 8.002], [3.7, 4.671, 6.223], [6.141, 4.943, 1.437], [8.913, 6.78, 3.142], [9.666, 2.296, 7.429], [11.525, 5.768, 11.247], [3.916, 2.061, 0.602], [6.511, 0.482, 6.338], [12.641, 12.593, 1.301], [1.136, 14.332, 14.38], [6.935, 1.518, 2.917], [8.186, 8.868, 10.01], [5.191, 13.187, 1.215], [13.922, 6.656, 7.953], [11.294, 9.89, 8.975], [9.088, 13.647, 9.145], [7.542, 2.064, 13.489], [3.677, 12.486, 5.205], [0.409, 12.546, 5.545], [5.002, 10.376, 12.801], [13.788, 1.94, 11.729], [11.234, 2.404, 0.486], [5.417, 0.175, 9.744], [13.374, 12.536, 11.827], [4.322, 6.319, 11.018], [2.179, 2.087, 3.754]]}}, "structure_relaxed_by_dft": {"cubic_cell_side_angstrom": 14.481, "positions_angstrom": {"As": [[9.211, 5.609, 11.846], [8.771, 1.55, 9.772], [5.372, 4.069, 7.84], [4.183, 9.783, 3.145], [12.087, 9.393, 14.422], [7.082, 6.405, 4.731], [10.43, 12.31, 0.413], [13.602, 10.633, 8.95], [8.652, 5.093, 1.645], [2.085, 11.525, 6.868], [7.937, 5.08, 9.795], [13.774, 4.524, 2.33], [9.466, 14.0, 2.034], [7.108, 7.147, 8.759], [8.923, 8.066, 12.103], [14.172, 10.741, 0.514], [2.995, 7.828, 9.503], [11.841, 3.911, 9.838]], "Ge": [[0.073, 7.833, 1.825], [1.838, 1.263, 12.554], [5.635, 11.322, 5.777], [13.229, 12.495, 7.34], [9.379, 0.904, 14.465], [8.494, 7.213, 6.659], [14.311, 2.702, 3.928], [5.849, 11.502, 2.403], [2.424, 12.439, 13.056], [6.292, 2.675, 0.928], [10.963, 10.077, 6.722], [2.907, 3.987, 2.044], [9.889, 4.457, 8.435], [5.014, 1.589, 7.829], [6.095, 9.32, 14.344], [2.18, 2.929, 6.117], [14.207, 8.912, 7.268], [6.904, 13.617, 8.256], [11.246, 1.226, 2.481], [3.134, 3.452, 13.049], [5.05, 12.987, 13.393], [4.066, 4.411, 9.915], [8.528, 3.364, 3.436], [0.469, 8.097, 12.423], [14.313, 14.149, 10.601], [13.254, 14.4, 13.677], [1.138, 6.207, 9.599]], "Se": [[7.635, 10.602, 1.125], [1.619, 8.281, 0.014], [4.828, 8.115, 1.557], [10.839, 2.051, 11.03], [1.898, 9.118, 6.334], [5.349, 9.048, 5.18], [10.602, 2.587, 4.299], [12.4, 7.269, 1.015], [7.531, 4.14, 5.412], [2.726, 1.074, 7.435], [0.638, 6.194, 3.475], [7.044, 7.349, 13.406], [4.995, 2.972, 11.531], [10.097, 13.713, 12.942], [13.421, 0.122, 8.445], [14.335, 3.357, 6.242], [0.004, 9.986, 2.785], [1.787, 3.935, 9.328], [11.157, 12.394, 6.188], [0.449, 5.842, 11.842], [12.757, 8.996, 12.182], [13.442, 0.604, 3.183], [7.145, 12.338, 4.26], [8.854, 9.464, 5.897], [0.81, 3.693, 0.71], [1.873, 9.374, 10.94], [12.578, 8.804, 5.542], [2.278, 13.951, 10.883], [10.575, 6.065, 6.846], [6.235, 11.341, 8.056], [3.742, 4.721, 6.212], [6.242, 4.992, 1.392], [8.896, 6.86, 3.206], [9.377, 2.295, 7.583], [11.53, 5.796, 11.248], [3.994, 2.086, 0.617], [6.431, 0.447, 6.298], [12.718, 12.635, 1.242], [1.273, 14.343, 14.461], [7.088, 1.51, 2.83], [8.237, 8.879, 9.966], [4.316, 12.908, 1.325], [13.861, 6.694, 8.107], [11.346, 9.894, 9.066], [9.079, 13.671, 9.186], [7.541, 2.058, 13.484], [3.591, 12.418, 5.24], [0.324, 12.465, 5.553], [4.959, 10.514, 12.721], [14.119, 1.818, 11.645], [11.126, 2.492, 0.462], [5.562, 0.358, 9.786], [13.339, 12.525, 11.957], [4.309, 6.499, 11.027], [2.185, 2.122, 3.775]]}}, "run_times": ["melt and quench on a learned NEP in LAMMPS, and an anneal on PET-MAD-S 1.6, 6 runs (100 atoms): 1,079 to 1,319 s each on 4 vCPUs (AMD EPYC).", "r²SCAN+rVV10 relaxation in VASP, 6 runs (100 atoms): 514 to 2,154 s each on 16 vCPUs (AMD EPYC, Intel Xeon).", "r²SCAN response to a field in VASP, with no result: 119 s on 16 vCPUs (AMD EPYC).", "r²SCAN+rVV10 elastic constants in VASP, 6 runs (100 atoms): 656 to 2,423 s each on 16 vCPUs (AMD EPYC, Intel Xeon).", "HSE06 levels in VASP, 4 runs (100 atoms): 144 to 305 s each on 16 vCPUs (AMD EPYC).", "r²SCAN optical spectrum in VASP, 4 runs (100 atoms): 413 to 837 s each on 16 vCPUs (AMD EPYC, Intel Xeon).", "r²SCAN response to a field in VASP, 3 runs (100 atoms): 1,505 to 3,129 s each on 16 vCPUs (AMD EPYC, Intel Xeon).", "r²SCAN+rVV10 force constants in VASP, 3 runs (100 atoms): 502 to 707 s each on 16 vCPUs (AMD EPYC, Intel Xeon)."]}